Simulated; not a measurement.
{"series": "H2O* + Cl* → HCl* + OH* on Mo(321)", "what_changes": "the layer that covers the face", "about": "These values are gathered from the members' own records, and the series may have further members that aren't given here. A pair of members is compared in the methods that have both. The methods disagree on it if two put it in opposite orders, each by more than any stated margin, and it's otherwise too close to tell if one is within that margin. Signs are counted likewise. A percentage is null where the mean size is within the margin. Agreement between methods doesn't show that they're right.", "quantities": [{"quantity": "the top above the reactants, in eV", "methods_and_checks": ["Plane-wave PAW DFT. rev-vdW-DF2 made the structures and vibrations, from starts that learned potentials proposed, and r²SCAN+rVV10, optB88-vdW and RPBE are single points on those structures. optB88-vdW is close kin to rev-vdW-DF2, so their agreement shows little. RPBE has no dispersion, so it binds large fragments too weakly, to the slab and to each other. A star marks what is adsorbed. Energies are electronic, with no zero-point energy unless they say so. PET-MAD ran with D3 dispersion. A covered cell keeps its whole layer, and no barrier to getting through that is counted. Against 15 barriers of small molecules on Ru, Rh, Ir and NiAl, derived from measurements (three are those of functionals that match molecular beams, one of them RPBE), the mean absolute error was 0.41 eV (46% of the mean size) in rev-vdW-DF2, 0.50 (55%) in r²SCAN+rVV10, 0.35 (39%) in optB88-vdW and 0.16 (18%) in RPBE. On average rev-vdW-DF2 put the 7 from the gas 0.56 eV (77%) too low, the 5 splittings on the surface 0.29 eV (31%) too low and the 3 recombinations 0.28 eV (22%) too high. In rev-vdW-DF2, 29 differences between them of over 0.2 eV (0.87 on average) were 58% off, and 86% had the right sign. So rev-vdW-DF2 missed our pass mark (0.2 eV and 25%, with differences under 50% off and 85% right in sign). RPBE met it. Trends between faces are barely tested. No measured case had a halogen, a precursor or a large ligand, or was on Mo or a silicide. That check is of clean faces. Among spectators only two values were checked, water's binding among O on Ru and CO's barrier to burning among O on Rh (with 0.44 of a layer, against the measured 0.5), and the mean absolute error was 0.18 eV (20% of the mean size) in rev-vdW-DF2, 0.33 (37%) in r²SCAN+rVV10, 0.18 (21%) in optB88-vdW and 0.27 (30%) in RPBE. These are too few for a pass."], "members": [{"member": "none", "rev-vdW-DF2": 1.06, "r²SCAN+rVV10": 1.1, "optB88-vdW": 1.05, "RPBE": 1.09}, {"member": "Cl*, 8 in the cell, or 7.2 a nm²", "note": "Its own record lists doubts.", "rev-vdW-DF2": 0.84, "r²SCAN+rVV10": 0.91, "optB88-vdW": 0.81, "RPBE": 0.86}], "agreement": {"margin": 0.05, "all methods but RPBE": {"on_each_member's_sign": {"agree": 2, "disagree": 0}, "on_each_pair's_order": {"agree": 1, "disagree": 0}}, "all methods": {"on_each_member's_sign": {"agree": 2, "disagree": 0}, "on_each_pair's_order": {"agree": 1, "disagree": 0}}, "r²SCAN+rVV10 against rev-vdW-DF2": {"on_each_member's_sign": {"agree": 2, "disagree": 0}, "on_each_pair's_order": {"agree": 1, "disagree": 0}, "mean_difference": 0.055, "mean_absolute_difference_as_percent_of_the_mean_size": 5.8, "mean_absolute_difference_in_changes_between_members_as_percent_of_their_mean_size": 13.6}, "optB88-vdW against rev-vdW-DF2": {"on_each_member's_sign": {"agree": 2, "disagree": 0}, "on_each_pair's_order": {"agree": 1, "disagree": 0}, "mean_difference": -0.02, "mean_absolute_difference_as_percent_of_the_mean_size": 2.1, "mean_absolute_difference_in_changes_between_members_as_percent_of_their_mean_size": 9.1}, "RPBE against rev-vdW-DF2": {"on_each_member's_sign": {"agree": 2, "disagree": 0}, "on_each_pair's_order": {"agree": 1, "disagree": 0}, "mean_difference": 0.025, "mean_absolute_difference_as_percent_of_the_mean_size": 2.6, "mean_absolute_difference_in_changes_between_members_as_percent_of_their_mean_size": 4.5}}}]}